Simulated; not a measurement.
{"formula": "Ba4AlSi3", "space_group": "Pmm2", "property": "Bader charges", "method": {"name": "r²SCAN, with Bader's analysis of the density", "program": "our DFT code", "known_error": "In our tests on over 100 crystals, our DFT code's and VASP's mean charges of an element differed by 0.01 e in the median, and by about 0.3 e at most, in perchlorates, where our DFT code's match a calculation with all the electrons."}, "notes": ["Sites are numbered by element in the order of the structure's list, and are given only where an element's atoms differ by 0.05 e or more.", "A Bader charge is not an oxidation state: in a salt it's usually smaller, and in an alloy it also counts how the atoms share the space.", "Our own script averages the atoms' charges, and gives any maximum of the density on a bond between two like atoms of a non-metal or metalloid to those atoms.", "Electrons between the atoms, as in an electride, count as an atom's unless the density has a maximum there."], "caution": "The crystal's structure or ground state is in some doubt; see the notes after the results.", "values": {"mean_charges_e": {"Ba": 1.11, "Al": -0.03, "Si": -1.47}, "charges_of_unlike_sites_e": {"Ba1": 1.12, "Ba2": 1.14, "Ba3": 1.13, "Ba4": 1.06, "Si1": -1.13, "Si2": -2.17, "Si3": -1.12}, "mean_basin_volumes_Å3": {"Ba": 31.9, "Al": 29.6, "Si": 36.2}}, "structure": {"cell": {"a": 4.244, "b": 5.069, "c": 12.359}, "sites": [["Ba", "1a", 0, 0, 0], ["Ba", "1b", 0, 0.5, 0.4823], ["Ba", "1c", 0.5, 0, 0.2677], ["Ba", "1d", 0.5, 0.5, 0.7732], ["Al", "1a", 0, 0, 0.6812], ["Si", "1b", 0, 0.5, 0.1891], ["Si", "1c", 0.5, 0, 0.5655], ["Si", "1d", 0.5, 0.5, 0.0777]], "relaxed_in": "r²SCAN", "starting_structure": "a calculated one from the Alexandria database"}, "ground_state": {"method": "r²SCAN", "program": "our DFT code", "energy_above_hull_meV_per_atom": 26, "magnetic_order": "ferromagnetic", "kind_of_order_is_decided_in_this_method": false}, "notes_on_the_results": {"notes": ["The remaining notes are on the crystal's structure and ground state.", "The magnetic order is undecided, since no order with opposed spins was tried. DFT often gives a metal weak moments that the real one lacks, so this one's may not be real."]}, "run_times": {"this_property": ["Our DFT code, r²SCAN single point with Bader charges (8 atoms, 336 k-points, spin-polarised): 37 s on 16 vCPUs (AMD EPYC)."]}}